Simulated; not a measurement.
{"molecule": "GeMe(NH2)", "what": "The cross section and rate for the ionisation of amido(methyl)germanium by electrons, with its polarisability, in the gas", "formula": "CH5GeN", "ligands": {"Me": "methyl", "NH2": "amido"}, "about": "Each species is calculated as one molecule in vacuum, in its lowest form found. Molecules are chosen to fill series, and some have never been made.", "series": ["The ions of MMe(NH2), in the gas", "The ions of Ge(NH2)X, in the gas", "The ions of GeMeX, in the gas", "The ions of GeMeₙ(NH2), in the gas", "The ions of GeMe₂₋ₙ(NH2)ₙ, in the gas", "The ions of GeMe(NH2)ₙ, in the gas"], "method": {"structure": "The lowest form found of the neutral, a singlet, from starts that the learned potential OrbMol-v2 proposed. It was relaxed in ωB97X-D3(BJ), in PySCF.", "cross_section": "The binary-encounter-Bethe (BEB) model of Kim and Rudd (Phys. Rev. A 50, 3954), a formula with no fitted constant, on the binding and kinetic energies of Hartree–Fock orbitals from PySCF 2.15.1. Those are in def2-TZVP. The level with the largest share (96%) of the orbital that ωB97X-D3(BJ)'s ion lacks is moved to ωB97M-V's vertical ionisation energy, as is any that lies above that, and the others keep Hartree–Fock's energies, which are often too deep. The rates depend strongly on those levels, so they're rougher than the peak. It's the total over all the ions that a collision gives, but leaves out excitation followed by autoionisation. Orbitals of like energies are listed together. Atoms beyond Ne have that basis uncontracted, and SBKJC core potentials, after Huo and Kim (Chem. Phys. Lett. 319, 576). Ionisation from those cores is left out.", "on_G₀W₀'s_levels": "The same sum, on ωB97X-D3(BJ)'s orbitals in that basis, with their binding energies from PySCF's G₀W₀ (density-fitted, by analytic continuation), and with no level moved. Each estimates a band of the photoelectron spectrum, without spin–orbit coupling, though beyond about 20 eV a real band often breaks up into satellites. Levels that DFT puts deeper than 40 eV only keep DFT's energies, and are marked so. A level's make-up is Löwdin's, in the free atoms' orbitals.", "dipole_and_polarisability": "ωB97M-V without its VV10 term, in PySCF, with all electrons in x2c-TZVPPall and diffuse functions. The polarisability is the electronic part alone, from the dipole in small static fields."}, "checks_against_measurements": ["On 13 measured peak cross sections of main-group molecules (etchants, CO2 and halides of Si, Ga, Ge and Sn), BEB on Hartree–Fock's levels is off by a mean of 1.54 Å² (20.6%), and it misses the limits that were set beforehand (20% in values, 50% in their differences, and 85% of those with the right sign). Its mean signed error is -9.8%, and its largest is 3.71 Å². Its differences between related molecules are 38% off, and 10 of the 11 that are clearly not zero have the right sign. On those 13, BEB on G₀W₀'s levels is off by 22.7%, and misses the limits too. On 7 more (alcohols, oxides of nitrogen and C2H2), which are too few to judge, the two are off by 12.5% and 20.6%, or 16.1% and 19.5% with a rough value for SiMe4.", "The rates, and the cross sections away from the peak, aren't checked.", "On 240 measured photoelectron bands up to 20 eV, of 50 small closed-shell molecules with no metal (matched in order), G₀W₀ is off by a mean of 0.24 eV (1.6%) and at most 1.0 eV, which passes the limit of 3% that was set beforehand. On 58 measured first bands of closed shells, many with heavy atoms, G₀W₀ is off by a mean of 0.15 eV (1.3%) and at most 0.5 eV, which passes the limit of 3% that was set beforehand. Radicals' aren't checked.", "On 16 measured polarisabilities (of hydrides, halides, three metallocenes and OsO4), ωB97M-V is off by a mean of 0.31 Å³ (3.6%), which passes the limit of 6% that was set beforehand, as do its trends. It had no case like this one, so this counts as unchecked."], "vertical_ionisation_energy_eV": {"ωB97M-V": 8.54, "PBE0-D3(BJ)": 8.45, "r²SCAN-D4": 8.41, "B2GP-PLYP-D3(BJ)": 8.51, "CCSD(T)": 8.63}, "Hartree–Fock_orbitals_[binding_eV,kinetic_eV,electrons]": [[8.6, 18.6, 2, "moved to the ionisation energy"], [11.0, 37.0, 2], [12.5, 30.2, 2], [14.8, 25.1, 4], [17.7, 34.7, 2], [18.1, 24.8, 2], [25.2, 31.8, 2], [30.5, 48.1, 2], [304.7, 435.9, 2], [422.8, 601.9, 2]], "BEB_cross_section_Å²": {"10 eV": 0.387, "12 eV": 0.993, "15 eV": 2.11, "20 eV": 4.21, "30 eV": 7.02, "50 eV": 9.07, "70 eV": 9.33, "100 eV": 8.86, "200 eV": 6.79, "500 eV": 3.88, "1000 eV": 2.32}, "its_peak": {"eV": 66, "Å²": 9.34}, "BEB_rate_coefficient_for_Maxwellian_electrons_m³_per_s": {"kT = 2 eV": {"value": 5e-16, "with_the_methods'_highest_and_lowest_ionisation_energies": [4.8e-16, 5.4e-16]}, "kT = 3 eV": {"value": 3.1e-15, "with_the_methods'_highest_and_lowest_ionisation_energies": [3e-15, 3.3e-15]}, "kT = 5 eV": {"value": 1.7e-14, "with_the_methods'_highest_and_lowest_ionisation_energies": [1.6e-14, 1.7e-14]}, "kT = 10 eV": {"value": 7.4e-14, "with_the_methods'_highest_and_lowest_ionisation_energies": [7.4e-14, 7.6e-14]}}, "on_G₀W₀'s_levels": {"G₀W₀_levels_[binding_eV,kinetic_eV,electrons,make-up]": [[8.6, 20.2, 2, "44% Ge 4p, 25% Ge 4s"], [10.2, 37.4, 2, "87% N 2p"], [11.9, 31.9, 2, "34% C 2p, 27% N 2p"], [14.0, 25.4, 4, "56% C 2p, 36% H 1s"], [16.6, 35.3, 2, "63% N 2p, 31% H 1s"], [16.7, 24.0, 2, "42% N 2p, 34% Ge 4s"], [22.1, 32.3, 2, "50% C 2s, 37% H 1s"], [26.4, 48.7, 2, "61% N 2s, 27% H 1s"], [278.7, 435.5, 2, "99% C 1s", "DFT's"], [391.7, 601.4, 2, "100% N 1s", "DFT's"]], "BEB_cross_section_Å²": {"10 eV": 0.343, "12 eV": 1.05, "15 eV": 2.37, "20 eV": 4.69, "30 eV": 7.76, "50 eV": 9.9, "70 eV": 10.1, "100 eV": 9.58, "200 eV": 7.31, "500 eV": 4.16, "1000 eV": 2.49}, "its_peak": {"eV": 64, "Å²": 10.1}, "BEB_rate_coefficient_for_Maxwellian_electrons_m³_per_s": {"kT = 2 eV": 5.2e-16, "kT = 3 eV": 3.4e-15, "kT = 5 eV": 1.8e-14, "kT = 10 eV": 8.2e-14}, "agreement": "Its first level, at 8.62 eV, is 1% above ωB97M-V's vertical ionisation energy. Its peak is 9% above that on Hartree–Fock's levels, and its rate at kT = 3 eV is 8% above theirs."}, "in_ωB97M-V": {"dipole_moment_D": 1.13, "mean_polarisability_Å³": 8.73}, "atoms_in_ωB97X-D3(BJ)_Å": "Ge 0.000 0.000 0.000; C -0.447 -0.834 -1.757; H -1.506 -1.092 -1.834; H 0.136 -1.757 -1.859; H -0.179 -0.181 -2.590; N -1.099 -1.057 0.989; H -1.700 -1.778 0.619; H -1.159 -0.982 1.992", "run_times": ["ωB97X-D3(BJ) relaxations of a neutral species, with its vibrations, and its single points in four functionals and with spin–orbit coupling, and its ions at that structure, its Hartree–Fock orbitals and its dipole in small fields, in PySCF (8 atoms): 274 s on 4 vCPUs (AMD EPYC).", "ωB97X-D3(BJ) single points of a neutral and its cation, with the neutral's Hartree–Fock orbitals and G0W0 levels, in PySCF (8 atoms): 22 s on 4 vCPUs (Intel Xeon)."]}